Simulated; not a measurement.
{"material": "amorphous Al₀.₈Ti₀.₂O₁.₆ on Si₃Ge", "family": "amorphous insulators on silicon, germanium and other cubic channels", "design": {"channel": "Si3Ge", "host": "Al", "guest": "Ti", "share": 0.2, "nitrogen": 0}, "what": "one periodic stack of amorphous Al₀.₈Ti₀.₂O₁.₆ and Si₃Ge(001), with two interfaces", "formula": "Al40Ti10Ge24O96Si64", "method": "A stack is periodic, with two abrupt interfaces on Si₃Ge(001), and has no native oxide, interlayer, hydrogen or fixed charge. The insulator has just enough extra anions to take the electrons of the faces' cut bonds. The channel is an unstrained, ordered cell of eight atoms, and not a random alloy. The insulator was melted and quenched between the faces by the learned potential PET-MAD, with every mass set to 25 u, under restraints that keep the channel whole, its back bonds free of anions, the anions apart and the film unpolarised. Then r²SCAN relaxed it for up to about eight steps at one k-point, with the channel's inner planes held, and lined up the two sides by the potentials at their atoms. The insulator's edges are medians over 6 cells of the glass alone, which PET-MAD quenched and r²SCAN relaxed. They are from PBE0 with 1/ε∞ of exact exchange, in one snapshot of PET-MAD's zero-point and 300 K vibrations. The channel's edges are HSE06's at r²SCAN's lattice, with the valence edge raised as spin–orbit coupling raises r²SCAN's. The code is our DFT code, but for the channel's lattice and spin–orbit shift and the glass's ε∞, which are VASP's.", "check_against_measurements": {"summary": "This method failed its check, against internal photoemission from one group on 12 channels and photoemission from seven groups on silicon. Between channels, a change in the insulator's conduction edge over the channel's valence edge was 0.68 eV off (root mean square), where 0.5 was allowed and predicting no change gives 0.70. A change of insulator was 0.69 eV off for electrons, against 0.64, and 0.87 for holes, against 0.92. Without silica, both were about twice as far off as predicting no change. Against internal photoemission, the conduction edges of insulators other than silica lay 0.5 eV too low on silicon, on average, and 0.5 eV too high on germanium. Barriers for holes were 0.7 eV too high on average, and Al₂O₃'s and HfO₂'s on silicon 0.9 to 2.3 eV too high. Nine of the alloy channels weren't compared, SiGe among them. The channel's gap, which the barrier for electrons subtracts, is unchecked, as are the density, the permittivity and the bonds.", "properties": {}}, "caveats": ["The potential feels no long-range field, and it sets where the ions near the interface end up, and so the interface's dipole. Melting eight pairs again in r²SCAN moved their mean barriers by up to 0.7 eV, and the standard errors leave that out.", "A stack has a gap if r²SCAN gives it over 0.3 eV at its one k-point. The others are averaged in, and the mean is unsound if they are the majority.", "By our own rule, a cell is partly crystallised if its cations' strongest Bragg peak is over half a perfect crystal's. Glassy ones have 0.15 to 0.4 of it, and some lie between.", "The hybrid's gaps of these glasses can miss those of real films by about 2 eV either way. Silica's is 9.9 eV against a measured 8.9 (Afanas'ev and Stesmans, 2000)."], "against_photoemission": "This very pair wasn't compared. In the check's Al₂O₃ on Si, the insulator's conduction edge over the channel's valence edge is 1.37 eV below the median of 4 series of measurements (whose values span 0.6 eV), and the barrier for holes is 1.87 eV above the median of 6 series of measurements (whose values span 1.0 eV). This design may miss by another amount.", "this_stack": {"electron_barrier_ev": null, "hole_barrier_ev": null, "r2scan_gap_at_one_k_point_ev": 0.082}, "mean_of_all_stacks": {"electron_barrier_ev": null, "hole_barrier_ev": null, "percent_with_a_gap": 20.0}, "partly_crystallised": false, "strongest_bragg_peak_of_the_cations": 0.197, "mean_atom_of_the_channel_faces": {"bonds_to_insulator_anions": 2.125, "bonds_to_insulator_cations": 0.0, "bonds_along_the_face": 0.0, "share_with_under_four_bonds": 0.0}, "largest_force_left_ev_angstrom": 0.088, "quench_ps": 13.8, "structure_from_learned_potential": {"lattice_angstrom": [[10.99, 0.0, 0.0], [0.0, 10.99, 0.0], [0.0, 0.0, 30.587]], "sites_fractional": [["Si", 0.0234, 0.0241, 0.4552], ["Si", 0.2203, 0.2382, 0.453], ["Si", 0.0229, 0.5229, 0.4518], ["Si", 0.2311, 0.7317, 0.4566], ["Si", 0.5184, 0.0323, 0.4476], ["Si", 0.721, 0.2356, 0.4515], ["Si", 0.536, 0.5231, 0.4538], ["Si", 0.7407, 0.727, 0.4482], ["Ge", 0.1199, 0.3764, 0.4056], ["Si", 0.3726, 0.1387, 0.4065], ["Ge", 0.126, 0.8752, 0.4095], ["Si", 0.3802, 0.6285, 0.4118], ["Ge", 0.6213, 0.3756, 0.4047], ["Si", 0.8759, 0.1296, 0.4099], ["Ge", 0.6256, 0.8766, 0.4075], ["Si", 0.8813, 0.6236, 0.4043], ["Si", 0.9958, 0.2499, 0.3607], ["Ge", 0.2523, 0.0017, 0.3616], ["Si", 0.0019, 0.7534, 0.3606], ["Ge", 0.2561, 0.5025, 0.3621], ["Si", 0.4966, 0.2531, 0.3591], ["Ge", 0.7551, 0.002, 0.3614], ["Si", 0.498, 0.7505, 0.362], ["Ge", 0.7534, 0.4993, 0.3594], ["Si", 0.1236, 0.1264, 0.3144], ["Si", 0.3764, 0.3736, 0.3144], ["Si", 0.1236, 0.6264, 0.3144], ["Si", 0.3764, 0.8736, 0.3144], ["Si", 0.6236, 0.1264, 0.3144], ["Si", 0.8764, 0.3736, 0.3144], ["Si", 0.6236, 0.6264, 0.3144], ["Si", 0.8764, 0.8736, 0.3144], ["Si", 0.9986, 0.0014, 0.2705], ["Si", 0.2514, 0.2486, 0.2705], ["Si", 0.9986, 0.5014, 0.2705], ["Si", 0.2514, 0.7486, 0.2705], ["Si", 0.4986, 0.0014, 0.2705], ["Si", 0.7514, 0.2486, 0.2705], ["Si", 0.4986, 0.5014, 0.2705], ["Si", 0.7514, 0.7486, 0.2705], ["Ge", 0.1236, 0.3736, 0.2256], ["Si", 0.3764, 0.1264, 0.2256], ["Ge", 0.1236, 0.8736, 0.2256], ["Si", 0.3764, 0.6264, 0.2256], ["Ge", 0.6236, 0.3736, 0.2256], ["Si", 0.8764, 0.1264, 0.2256], ["Ge", 0.6236, 0.8736, 0.2256], ["Si", 0.8764, 0.6264, 0.2256], ["Si", 0.9986, 0.2486, 0.1797], ["Ge", 0.2514, 0.0014, 0.1797], ["Si", 0.9986, 0.7486, 0.1797], ["Ge", 0.2514, 0.5014, 0.1797], ["Si", 0.4986, 0.2486, 0.1797], ["Ge", 0.7514, 0.0014, 0.1797], ["Si", 0.4986, 0.7486, 0.1797], ["Ge", 0.7514, 0.5014, 0.1797], ["Si", 0.1236, 0.1264, 0.1347], ["Si", 0.3764, 0.3736, 0.1347], ["Si", 0.1236, 0.6264, 0.1347], ["Si", 0.3764, 0.8736, 0.1347], ["Si", 0.6236, 0.1264, 0.1347], ["Si", 0.8764, 0.3736, 0.1347], ["Si", 0.6236, 0.6264, 0.1347], ["Si", 0.8764, 0.8736, 0.1347], ["Si", 0.0034, 0.9944, 0.0915], ["Si", 0.2551, 0.2482, 0.0867], ["Si", 0.0045, 0.4983, 0.0884], ["Si", 0.2541, 0.7435, 0.0876], ["Si", 0.495, 0.0064, 0.089], ["Si", 0.7502, 0.2488, 0.0904], ["Si", 0.4988, 0.4987, 0.0936], ["Si", 0.7573, 0.7443, 0.0934], ["Ge", 0.1188, 0.3612, 0.0389], ["Si", 0.3897, 0.1355, 0.0373], ["Ge", 0.1169, 0.8627, 0.0433], ["Si", 0.3813, 0.6081, 0.0436], ["Ge", 0.6004, 0.3573, 0.0483], ["Si", 0.8772, 0.1171, 0.048], ["Ge", 0.6177, 0.8613, 0.0523], ["Si", 0.8909, 0.639, 0.047], ["Si", 0.9994, 0.2136, 0.9963], ["Ge", 0.2281, 0.0186, 0.9987], ["Si", 0.9906, 0.7636, 0.9826], ["Ge", 0.2791, 0.4588, 0.9913], ["Si", 0.4887, 0.2369, 0.9737], ["Ge", 0.7607, 0.9662, 0.0069], ["Si", 0.5245, 0.722, 0.0049], ["Ge", 0.7296, 0.5186, 0.0162], ["O", 0.2694, 0.7929, 0.8917], ["O", 0.6141, 0.793, 0.6448], ["O", 0.8305, 0.7852, 0.8933], ["O", 0.8003, 0.9815, 0.5657], ["O", 0.4063, 0.3523, 0.5766], ["O", 0.5402, 0.8733, 0.5627], ["Al", 0.7411, 0.5988, 0.5918], ["Al", 0.9804, 0.412, 0.7603], ["Al", 0.6371, 0.13, 0.7684], ["O", 0.6502, 0.6528, 0.986], ["O", 0.8398, 0.8769, 0.6506], ["O", 0.1369, 0.4146, 0.584], ["O", 0.8945, 0.248, 0.5634], ["Al", 0.2457, 0.4875, 0.7876], ["O", 0.4232, 0.6278, 0.8613], ["O", 0.5216, 0.0801, 0.8538], ["O", 0.4141, 0.0817, 0.5655], ["Al", 0.2604, 0.9978, 0.8056], ["O", 0.6392, 0.6397, 0.8964], ["Al", 0.628, 0.3484, 0.8427], ["O", 0.9556, 0.6355, 0.9549], ["O", 0.2068, 0.8959, 0.7594], ["Al", 0.9372, 0.7613, 0.8496], ["O", 0.7362, 0.7583, 0.7298], ["O", 0.2578, 0.2504, 0.8921], ["Al", 0.8147, 0.5274, 0.8341], ["O", 0.1237, 0.8761, 0.6545], ["O", 0.8375, 0.1628, 0.636], ["Ti", 0.2589, 0.4165, 0.5455], ["O", 0.473, 0.7698, 0.731], ["Ti", 0.6776, 0.8878, 0.5936], ["O", 0.6568, 0.5022, 0.827], ["O", 0.2379, 0.2012, 0.7242], ["O", 0.2101, 0.505, 0.938], ["O", 0.5176, 0.8928, 0.8928], ["O", 0.3628, 0.8665, 0.6525], ["Al", 0.9793, 0.9434, 0.6563], ["O", 0.7468, 0.0348, 0.879], ["Al", 0.1013, 0.6278, 0.7163], ["O", 0.3965, 0.3545, 0.9686], ["Ti", 0.395, 0.9308, 0.5415], ["O", 0.8561, 0.6663, 0.8099], ["Al", 0.7628, 0.3198, 0.944], ["O", 0.9751, 0.4602, 0.4966], ["Al", 0.572, 0.6418, 0.8444], ["O", 0.6349, 0.2865, 0.5877], ["Ti", 0.5475, 0.42, 0.5579], ["O", 0.7918, 0.6184, 0.6491], ["O", 0.0851, 0.0687, 0.7862], ["Ti", 0.2693, 0.6586, 0.854], ["Ti", 0.0414, 0.9135, 0.7546], ["Al", 0.1827, 0.9901, 0.6142], ["O", 0.5893, 0.5519, 0.5871], ["O", 0.4392, 0.9703, 0.4865], ["O", 0.9748, 0.9695, 0.5018], ["O", 0.1792, 0.9865, 0.856], ["O", 0.7609, 0.3145, 0.4937], ["Al", 0.0957, 0.1973, 0.7515], ["O", 0.4438, 0.7869, 0.9688], ["O", 0.4464, 0.2103, 0.6613], ["Al", 0.2793, 0.2426, 0.6668], ["Al", 0.5924, 0.0359, 0.9076], ["O", 0.5104, 0.4565, 0.5009], ["O", 0.233, 0.4877, 0.8466], ["Al", 0.8366, 0.9346, 0.9167], ["O", 0.2113, 0.6546, 0.6155], ["O", 0.6404, 0.6265, 0.4657], ["Al", 0.5637, 0.1119, 0.688], ["O", 0.9961, 0.7448, 0.7356], ["O", 0.7664, 0.7509, 0.5744], ["Al", 0.3258, 0.7771, 0.7562], ["Al", 0.1971, 0.7221, 0.5556], ["O", 0.3562, 0.3921, 0.7701], ["Al", 0.1674, 0.499, 0.6316], ["Al", 0.1492, 0.9069, 0.909], ["Al", 0.875, 0.3746, 0.5265], ["O", 0.1277, 0.1267, 0.4673], ["O", 0.695, 0.2276, 0.8098], ["O", 0.5921, 0.7707, 0.8117], ["Al", 0.6066, 0.8446, 0.7556], ["O", 0.703, 0.9921, 0.9519], ["O", 0.2646, 0.5739, 0.5382], ["Al", 0.8404, 0.2253, 0.6892], ["O", 0.2764, 0.9709, 0.9428], ["Al", 0.242, 0.7687, 0.6544], ["Al", 0.7515, 0.7635, 0.6711], ["Al", 0.0074, 0.3199, 0.8415], ["Al", 0.5275, 0.9224, 0.832], ["O", 0.8754, 0.5246, 0.7326], ["Al", 0.7925, 0.3113, 0.6055], ["O", 0.324, 0.1487, 0.8091], ["O", 0.0965, 0.8137, 0.9517], ["O", 0.2284, 0.128, 0.6335], ["O", 0.0416, 0.5501, 0.6688], ["O", 0.9037, 0.2565, 0.9586], ["Ti", 0.3964, 0.1956, 0.8666], ["O", 0.2494, 0.8862, 0.5756], ["O", 0.1078, 0.5146, 0.7566], ["O", 0.4774, 0.144, 0.9297], ["O", 0.4786, 0.3308, 0.8565], ["O", 0.9838, 0.0072, 0.7108], ["O", 0.5736, 0.9585, 0.7079], ["Ti", 0.9055, 0.8426, 0.5339], ["O", 0.0343, 0.7563, 0.5506], ["O", 0.8713, 0.8622, 0.9748], ["Al", 0.3616, 0.2385, 0.7614], ["O", 0.8981, 0.4089, 0.8116], ["O", 0.8112, 0.4591, 0.5737], ["Ti", 0.4979, 0.1772, 0.6032], ["O", 0.1231, 0.6286, 0.4642], ["O", 0.0197, 0.0188, 0.6057], ["O", 0.7652, 0.4747, 0.9591], ["O", 0.066, 0.674, 0.8676], ["O", 0.9624, 0.2715, 0.7267], ["O", 0.9674, 0.8889, 0.8132], ["O", 0.9887, 0.9669, 0.8967], ["O", 0.386, 0.894, 0.8042], ["O", 0.0489, 0.4021, 0.8884], ["Al", 0.3868, 0.8566, 0.9238], ["O", 0.7357, 0.3016, 0.8856], ["Ti", 0.7652, 0.6396, 0.9287], ["Al", 0.2122, 0.399, 0.8946], ["O", 0.0957, 0.3132, 0.7931], ["O", 0.253, 0.3144, 0.4968], ["Al", 0.8957, 0.1001, 0.586], ["O", 0.8215, 0.3713, 0.6607], ["O", 0.8616, 0.5465, 0.8874], ["O", 0.2702, 0.7869, 0.5046], ["O", 0.7112, 0.164, 0.7158], ["O", 0.596, 0.0626, 0.629], ["O", 0.1064, 0.1216, 0.9792], ["Al", 0.0186, 0.5608, 0.9072], ["Al", 0.7844, 0.1708, 0.8548], ["O", 0.2392, 0.7015, 0.708], ["O", 0.8214, 0.7754, 0.4893], ["O", 0.6216, 0.1294, 0.4665], ["O", 0.9433, 0.1729, 0.8478], ["Al", 0.0253, 0.0269, 0.8427], ["O", 0.6366, 0.9788, 0.7886], ["O", 0.2437, 0.3953, 0.6639], ["Al", 0.8853, 0.5107, 0.674], ["Al", 0.8579, 0.6769, 0.7533], ["Al", 0.4946, 0.8457, 0.6785], ["O", 0.6354, 0.2591, 0.9701], ["O", 0.4983, 0.1705, 0.7439], ["O", 0.2762, 0.6579, 0.7924]]}, "structure_after_r2scan": {"lattice_angstrom": [[10.99, 0.0, 0.0], [0.0, 10.99, 0.0], [0.0, 0.0, 30.587]], "sites_fractional": [["Si", 0.0227, 0.026, 0.4528], ["Si", 0.2189, 0.2399, 0.4512], ["Si", 0.0192, 0.5233, 0.4512], ["Si", 0.2293, 0.7304, 0.4551], ["Si", 0.5183, 0.032, 0.4446], ["Si", 0.7221, 0.2322, 0.4495], ["Si", 0.536, 0.5228, 0.4538], ["Si", 0.7377, 0.7286, 0.4464], ["Ge", 0.1169, 0.3774, 0.4048], ["Si", 0.372, 0.1412, 0.4057], ["Ge", 0.1252, 0.8751, 0.4089], ["Si", 0.38, 0.6272, 0.412], ["Ge", 0.6208, 0.3753, 0.4046], ["Si", 0.8757, 0.1289, 0.4084], ["Ge", 0.6239, 0.8761, 0.4055], ["Si", 0.8796, 0.6249, 0.4041], ["Si", 0.9953, 0.2494, 0.3597], ["Ge", 0.2525, 0.0025, 0.3611], ["Si", 0.0013, 0.7527, 0.3601], ["Ge", 0.2557, 0.5028, 0.3616], ["Si", 0.4969, 0.2538, 0.3585], ["Ge", 0.7551, 0.0018, 0.3602], ["Si", 0.4967, 0.7485, 0.3611], ["Ge", 0.753, 0.4996, 0.3591], ["Si", 0.1236, 0.1264, 0.3144], ["Si", 0.3764, 0.3736, 0.3144], ["Si", 0.1236, 0.6264, 0.3144], ["Si", 0.3764, 0.8736, 0.3144], ["Si", 0.6236, 0.1264, 0.3144], ["Si", 0.8764, 0.3736, 0.3144], ["Si", 0.6236, 0.6264, 0.3144], ["Si", 0.8764, 0.8736, 0.3144], ["Si", 0.9986, 0.0014, 0.2705], ["Si", 0.2514, 0.2486, 0.2705], ["Si", 0.9986, 0.5014, 0.2705], ["Si", 0.2514, 0.7486, 0.2705], ["Si", 0.4986, 0.0014, 0.2705], ["Si", 0.7514, 0.2486, 0.2705], ["Si", 0.4986, 0.5014, 0.2705], ["Si", 0.7514, 0.7486, 0.2705], ["Ge", 0.1236, 0.3736, 0.2256], ["Si", 0.3764, 0.1264, 0.2256], ["Ge", 0.1236, 0.8736, 0.2256], ["Si", 0.3764, 0.6264, 0.2256], ["Ge", 0.6236, 0.3736, 0.2256], ["Si", 0.8764, 0.1264, 0.2256], ["Ge", 0.6236, 0.8736, 0.2256], ["Si", 0.8764, 0.6264, 0.2256], ["Si", 0.9986, 0.2486, 0.1797], ["Ge", 0.2514, 0.0014, 0.1797], ["Si", 0.9986, 0.7486, 0.1797], ["Ge", 0.2514, 0.5014, 0.1797], ["Si", 0.4986, 0.2486, 0.1797], ["Ge", 0.7514, 0.0014, 0.1797], ["Si", 0.4986, 0.7486, 0.1797], ["Ge", 0.7514, 0.5014, 0.1797], ["Si", 0.1236, 0.1264, 0.1347], ["Si", 0.3764, 0.3736, 0.1347], ["Si", 0.1236, 0.6264, 0.1347], ["Si", 0.3764, 0.8736, 0.1347], ["Si", 0.6236, 0.1264, 0.1347], ["Si", 0.8764, 0.3736, 0.1347], ["Si", 0.6236, 0.6264, 0.1347], ["Si", 0.8764, 0.8736, 0.1347], ["Si", 0.0027, 0.9942, 0.0911], ["Si", 0.2543, 0.2491, 0.0859], ["Si", 0.0027, 0.4997, 0.0882], ["Si", 0.252, 0.7452, 0.0874], ["Si", 0.4948, 0.0068, 0.0889], ["Si", 0.7477, 0.251, 0.0903], ["Si", 0.4996, 0.4975, 0.0931], ["Si", 0.7566, 0.7444, 0.0933], ["Ge", 0.1141, 0.3616, 0.0378], ["Si", 0.3871, 0.1344, 0.0361], ["Ge", 0.1147, 0.8623, 0.0417], ["Si", 0.3785, 0.6077, 0.0434], ["Ge", 0.5961, 0.3551, 0.0464], ["Si", 0.8729, 0.1166, 0.048], ["Ge", 0.6154, 0.8603, 0.0521], ["Si", 0.8865, 0.6368, 0.0454], ["Si", 0.9953, 0.2102, 0.9959], ["Ge", 0.2245, 0.019, 0.9989], ["Si", 0.9853, 0.7598, 0.9846], ["Ge", 0.2735, 0.4595, 0.99], ["Si", 0.4824, 0.2374, 0.9738], ["Ge", 0.7574, 0.9649, 0.0068], ["Si", 0.522, 0.7208, 0.0049], ["Ge", 0.7258, 0.5146, 0.0164], ["O", 0.2668, 0.7873, 0.8919], ["O", 0.6246, 0.8101, 0.6438], ["O", 0.8271, 0.7842, 0.893], ["O", 0.8054, 0.9803, 0.5677], ["O", 0.3829, 0.3609, 0.5762], ["O", 0.5338, 0.8717, 0.5589], ["Al", 0.7304, 0.6009, 0.5916], ["Al", 0.9764, 0.4081, 0.7583], ["Al", 0.6264, 0.1298, 0.7684], ["O", 0.647, 0.6505, 0.9855], ["O", 0.8658, 0.8795, 0.6567], ["O", 0.1177, 0.4223, 0.5828], ["O", 0.882, 0.2512, 0.5641], ["Al", 0.2418, 0.4878, 0.7862], ["O", 0.4214, 0.6237, 0.8607], ["O", 0.5174, 0.0786, 0.8531], ["O", 0.4078, 0.0836, 0.558], ["Al", 0.2545, 0.9955, 0.8071], ["O", 0.64, 0.6393, 0.8958], ["Al", 0.6227, 0.3469, 0.8428], ["O", 0.9491, 0.6332, 0.9536], ["O", 0.2019, 0.8905, 0.7612], ["Al", 0.9324, 0.7564, 0.8502], ["O", 0.7336, 0.7624, 0.7289], ["O", 0.2495, 0.246, 0.89], ["Al", 0.811, 0.524, 0.8341], ["O", 0.1391, 0.8978, 0.6543], ["O", 0.8169, 0.1655, 0.6357], ["Ti", 0.2403, 0.421, 0.5443], ["O", 0.4693, 0.7735, 0.7295], ["Ti", 0.6687, 0.886, 0.5893], ["O", 0.6525, 0.5001, 0.8266], ["O", 0.2272, 0.1962, 0.7212], ["O", 0.1985, 0.5029, 0.9357], ["O", 0.512, 0.8922, 0.8922], ["O", 0.3712, 0.8539, 0.647], ["Al", 0.9947, 0.9628, 0.6599], ["O", 0.7412, 0.0326, 0.8788], ["Al", 0.0951, 0.6295, 0.7162], ["O", 0.3875, 0.3538, 0.9657], ["Ti", 0.3876, 0.9311, 0.5366], ["O", 0.8504, 0.6644, 0.81], ["Al", 0.7599, 0.3166, 0.9431], ["O", 0.9727, 0.4615, 0.4966], ["Al", 0.5708, 0.6405, 0.8446], ["O", 0.612, 0.2908, 0.5877], ["Ti", 0.5291, 0.4253, 0.5603], ["O", 0.7871, 0.6256, 0.6476], ["O", 0.0855, 0.0649, 0.7888], ["Ti", 0.2674, 0.6544, 0.8543], ["Ti", 0.0381, 0.913, 0.7576], ["Al", 0.1915, 0.0036, 0.6118], ["O", 0.5775, 0.5573, 0.5888], ["O", 0.4367, 0.9634, 0.4817], ["O", 0.9728, 0.9732, 0.4998], ["O", 0.175, 0.9796, 0.8574], ["O", 0.7655, 0.3104, 0.491], ["Al", 0.0769, 0.1786, 0.7455], ["O", 0.4443, 0.7848, 0.9677], ["O", 0.4445, 0.2324, 0.6648], ["Al", 0.2804, 0.2536, 0.6677], ["Al", 0.5876, 0.0352, 0.9079], ["O", 0.5112, 0.4578, 0.5016], ["O", 0.2304, 0.4835, 0.8447], ["Al", 0.832, 0.9316, 0.9174], ["O", 0.1981, 0.6629, 0.6145], ["O", 0.6401, 0.6269, 0.4647], ["Al", 0.5509, 0.1211, 0.6887], ["O", 0.9912, 0.7465, 0.7361], ["O", 0.758, 0.7516, 0.5726], ["Al", 0.3244, 0.7767, 0.757], ["Al", 0.1909, 0.7283, 0.5548], ["O", 0.3457, 0.3879, 0.7672], ["Al", 0.1542, 0.5061, 0.6302], ["Al", 0.1436, 0.9022, 0.9104], ["Al", 0.869, 0.377, 0.5262], ["O", 0.128, 0.1269, 0.4654], ["O", 0.6878, 0.226, 0.8095], ["O", 0.5879, 0.7687, 0.8109], ["Al", 0.6028, 0.845, 0.7554], ["O", 0.6974, 0.9891, 0.9517], ["O", 0.258, 0.5783, 0.5388], ["Al", 0.8228, 0.2349, 0.6878], ["O", 0.271, 0.9663, 0.9431], ["Al", 0.2409, 0.7731, 0.6538], ["Al", 0.7612, 0.774, 0.6704], ["Al", 0.0017, 0.3146, 0.8382], ["Al", 0.5242, 0.921, 0.8321], ["O", 0.8698, 0.5267, 0.7315], ["Al", 0.7714, 0.3135, 0.6038], ["O", 0.3173, 0.1453, 0.8096], ["O", 0.0893, 0.8062, 0.951], ["O", 0.2706, 0.1372, 0.626], ["O", 0.0322, 0.5542, 0.6682], ["O", 0.9007, 0.2533, 0.9576], ["Ti", 0.3929, 0.193, 0.8682], ["O", 0.2423, 0.8951, 0.5725], ["O", 0.1028, 0.5139, 0.7556], ["O", 0.4676, 0.1419, 0.9289], ["O", 0.4732, 0.3287, 0.8567], ["O", 0.0056, 0.0329, 0.7135], ["O", 0.5685, 0.9651, 0.7073], ["Ti", 0.9017, 0.8491, 0.5318], ["O", 0.0292, 0.7626, 0.5489], ["O", 0.8677, 0.8631, 0.9749], ["Al", 0.3474, 0.2333, 0.7617], ["O", 0.8932, 0.4081, 0.8095], ["O", 0.7966, 0.4617, 0.5715], ["Ti", 0.4624, 0.1766, 0.6041], ["O", 0.122, 0.6272, 0.4633], ["O", 0.0283, 0.0494, 0.6106], ["O", 0.761, 0.4709, 0.9586], ["O", 0.0624, 0.6691, 0.8665], ["O", 0.9503, 0.275, 0.7222], ["O", 0.9636, 0.8864, 0.8147], ["O", 0.9842, 0.9677, 0.8983], ["O", 0.3826, 0.8927, 0.804], ["O", 0.0433, 0.3983, 0.8848], ["Al", 0.3826, 0.8549, 0.924], ["O", 0.7336, 0.3015, 0.8844], ["Ti", 0.7643, 0.6341, 0.9298], ["Al", 0.2046, 0.3944, 0.8926], ["O", 0.0822, 0.3015, 0.7881], ["O", 0.2466, 0.3181, 0.4953], ["Al", 0.8912, 0.1062, 0.5886], ["O", 0.806, 0.378, 0.658], ["O", 0.8594, 0.5441, 0.887], ["O", 0.2671, 0.788, 0.5032], ["O", 0.6981, 0.1719, 0.7158], ["O", 0.5654, 0.069, 0.6289], ["O", 0.1027, 0.1194, 0.978], ["Al", 0.0174, 0.5566, 0.9074], ["Al", 0.7783, 0.1682, 0.8543], ["O", 0.2327, 0.7044, 0.7068], ["O", 0.8136, 0.7836, 0.4879], ["O", 0.6226, 0.1255, 0.4645], ["O", 0.9365, 0.1684, 0.8463], ["Al", 0.022, 0.0248, 0.8447], ["O", 0.6322, 0.9781, 0.7881], ["O", 0.231, 0.4006, 0.6615], ["Al", 0.8756, 0.5141, 0.6731], ["Al", 0.8523, 0.6772, 0.7535], ["Al", 0.4968, 0.8507, 0.6772], ["O", 0.6288, 0.254, 0.9651], ["O", 0.4859, 0.1668, 0.7448], ["O", 0.2754, 0.6547, 0.7917]]}, "definitions": "The barrier for holes is the channel's valence edge less the insulator's, and that for electrons is the insulator's conduction edge less the channel's. By our own rule, the glass's valence edge passes over one filled level for every 20 anions, which in oxides usually puts it 0.2 to 0.7 eV under the highest, and with nitrogen can put it further. Its conduction edge passes over up to as many empty levels that are spread over fewer than ten atoms.", "notes_on_the_results": {"why_null": "Most of this design's stacks have no gap, so charge can cross their interfaces and pin the line-up. The mean barriers are left null, as are those of each stack with no gap."}, "run_times": ["r²SCAN and HSE06 on the channel's crystal in our DFT code (8 atoms): 120 s on 16 vCPUs (Intel Xeon).", "melt, quench and vibrations of the glass with PET-MAD, 6 runs (117 atoms): 1,139 to 1,204 s each on 4 vCPUs (Intel Xeon).", "r²SCAN relaxation of the glass in our DFT code, 6 runs (117 atoms): 172 to 680 s each on 16 vCPUs (AMD EPYC, Intel Xeon).", "levels of the glass in our DFT code, once with HSE06 and twice with dielectric-dependent PBE0, 6 runs (117 atoms): 210 to 465 s each on 16 vCPUs (AMD EPYC).", "melt and quench of the insulator on the channel with PET-MAD, 10 runs (234 atoms): 665 to 1,582 s each on 16 vCPUs (AMD EPYC, Intel Xeon).", "r²SCAN relaxation of the stack in our DFT code, 10 runs (234 atoms): 103 to 419 s each on 16 vCPUs (AMD EPYC, Intel Xeon)."]}